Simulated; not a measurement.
{"formula": "Cu2O", "space_group": "Cmcm", "property": "infrared spectrum", "method": {"name": "r²SCAN, from the harmonic vibrations at Γ and the Born charges", "program": "dft", "known_error": "In our tests of r²SCAN on 200 measured infrared and Raman lines of 41 crystals, half of the frequencies were within 1.6% and nine in ten within 7%, soft ones worst, but no intensity was compared with a measurement."}, "notes": ["By symmetry, the optical modes are 2Ag + 2B1g + 2B3g, seen in Raman spectra alone; 3B1u + 3B2u + 2B3u, seen in infrared spectra alone; and Au, seen in neither.", "The lines are at their harmonic, transverse frequencies. Stability away from Γ wasn't calculated. Intensities are areas, averaged over directions and for a mole of the formula as it's written. A relative one has the largest as 100, and is null where symmetry forbids the line. Brackets give the direction of the field that is absorbed. Only the main shares of the kinetic energy are given. A line with no motion named may still stretch bonds.", "The remaining notes are on the crystal's structure and ground state.", "r²SCAN binds monovalent Cu in oxides too weakly against divalent Cu and the metal, by about 0.1 eV for each Cu atom in our test against measurement. So it makes Cu₂O unstable against CuO and Cu, though the real one is stable.", "r²SCAN puts Cu's and Ag's filled d levels too high, so such a compound's gap is typically 0.8 to 1.5 eV too narrow, and can close."], "caution": "Some of these results are doubtful; see the notes after them.", "structure": {"cell": {"a": 3.692, "b": 7.215, "c": 5.888}, "sites": [["Cu", "4a", 0, 0, 0], ["Cu", "4c", 0, 0.311, 0.25], ["O", "4c", 0, 0.8437, 0.25]], "relaxed_in": "r²SCAN", "starting_structure": "a calculated one from the Open Quantum Materials Database"}, "values": {"infrared_active_lines": 8, "strongest_line_cm-1": 671, "its_intensity_km_per_mol": 205, "total_intensity_km_per_mol": 542, "highest_polar_longitudinal_frequency_cm-1": 697, "lines": [{"frequency_cm-1": 50, "symmetry": "B1g", "relative_intensity": null, "raman_active": true, "kinetic_energy": "Cu 79%, O 21%"}, {"frequency_cm-1": 96, "symmetry": "Ag", "relative_intensity": null, "raman_active": true, "kinetic_energy": "Cu 100%"}, {"frequency_cm-1": 98, "symmetry": "B3g", "relative_intensity": null, "raman_active": true, "kinetic_energy": "Cu 100%"}, {"frequency_cm-1": 113, "symmetry": "B1u (∥ c)", "relative_intensity": 0, "raman_active": false, "kinetic_energy": "Cu 99%"}, {"frequency_cm-1": 121, "symmetry": "Au", "relative_intensity": null, "raman_active": false, "kinetic_energy": "Cu 100%"}, {"frequency_cm-1": 122, "symmetry": "B2u (∥ b)", "relative_intensity": 1, "raman_active": false, "kinetic_energy": "Cu 98%"}, {"frequency_cm-1": 140, "symmetry": "B1u (∥ c)", "relative_intensity": 3, "raman_active": false, "kinetic_energy": "Cu 87%"}, {"frequency_cm-1": 154, "symmetry": "B3u (∥ a)", "relative_intensity": 0, "raman_active": false, "kinetic_energy": "Cu 93%"}, {"frequency_cm-1": 181, "symmetry": "B2u (∥ b)", "relative_intensity": 7, "raman_active": false, "kinetic_energy": "Cu 78%, O 22%"}, {"frequency_cm-1": 401, "symmetry": "Ag", "relative_intensity": null, "raman_active": true, "kinetic_energy": "O 100%"}, {"frequency_cm-1": 497, "symmetry": "B3g", "relative_intensity": null, "raman_active": true, "kinetic_energy": "O 100%", "motion": "stretches Cu–O"}, {"frequency_cm-1": 524, "symmetry": "B2u (∥ b)", "relative_intensity": 68, "raman_active": false, "kinetic_energy": "O 66%, Cu 34%", "motion": "stretches Cu–O"}, {"frequency_cm-1": 591, "symmetry": "B1u (∥ c)", "relative_intensity": 85, "raman_active": false, "kinetic_energy": "O 74%, Cu 26%", "motion": "stretches Cu–O"}, {"frequency_cm-1": 653, "symmetry": "B1g", "relative_intensity": null, "raman_active": true, "kinetic_energy": "O 79%, Cu 21%", "motion": "stretches Cu–O"}, {"frequency_cm-1": 671, "symmetry": "B3u (∥ a)", "relative_intensity": 100, "raman_active": false, "kinetic_energy": "O 82%, Cu 18%", "motion": "stretches Cu–O"}]}, "ground_state": {"method": "r²SCAN", "program": "dft", "energy_above_hull_meV_per_atom": 120, "magnetic_order": "none"}, "notes_on_the_results": {"notes": ["The second strongest line, at 591 cm⁻¹, is 85% as strong as the strongest, so a small error could make them change places.", "The Born charges, as means over directions and each element's atoms, are 0.79 for Cu and −1.57 for O.", "The remaining notes are on the crystal's structure and ground state.", "Another structure of this formula, a measured one (COD 9007497) in space group Pn-3m, lies 93 meV per atom below the crystal."]}, "run_times": {"this_property": ["r²SCAN DFPT Γ-point phonons, permittivity and Born charges with their ground state (6 atoms, 400 k-points, further k-points of its own for the field's response): 40 s on 16 vCPUs (AMD EPYC)."]}}